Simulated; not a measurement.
{"title": "GaCH₃(g) → GaCH₃*, on InN(11-20)", "sort": "adsorption of a growth species", "process": "epitaxy on InN from the vapour, or its doping, pretreatment or contamination", "equation": "GaCH₃(g) → GaCH₃*", "surface": "InN(11-20): the unreconstructed a-plane. It is clean. In the equation, * marks a group on the surface.", "molecules": ["monomethylgallium"], "series": [{"series": "adsorption of a growth species, as the crystal changes (reaction: GaCH₃(g) → GaCH₃*; face: (11-20); cover: none)", "what_changes": "the crystal", "here": "InN"}, {"series": "adsorption of a growth species, as the face changes (reaction: GaCH₃(g) → GaCH₃*; crystal: InN; cover: none)", "what_changes": "the face", "here": "(11-20)"}, {"series": "adsorption of a growth species, as the reaction changes (crystal: InN; face: (11-20); cover: none)", "what_changes": "the reaction", "here": "GaCH₃(g) → GaCH₃*"}], "method": {"slab": "The slab has 5 atomic layers, and was built at the bulk's r²SCAN+rVV10 lattice constants. Its lowest layer is held, as is the underside's ending of H. The top's reconstruction and cover were chosen, and weren't tested against others. For this record DFT relaxed all but the 32 held atoms of the slab's 96 (In₄₀N₄₀H₁₆), in a periodic cell of 12.25 by 11.41 Å at 90° (1.40 nm²) that is 25 Å high.", "dft": "Plane-wave PAW DFT in our DFT code, with a cutoff of 510 eV (around which the plane waves fade out), a 2×2 mesh of k-points shifted from Γ by 0.5 and 0.5 of a step, Gaussian smearing of 0.02 eV and a dipole correction. Each gas is one molecule in a box, at the same cutoff. Structures were converged on r²SCAN+rVV10's own forces, to 0.03 eV/Å unless a doubt says otherwise, by our optimiser, in which a learned potential only chooses the next point. Each energy is then a single point with a search for lower electronic states, magnetic ones included. The values in HSE06-D3(BJ), rev-vdW-DF2, RPBE and ωB97M-V are such single points on r²SCAN+rVV10's structures, and not those methods' own minima or saddles. RPBE has no dispersion term, so can put a state that dispersion binds, as it does a large adsorbed molecule, far too high.", "search": "Where a state's sites or forms were searched, that was done with the potential PET-MAD (PET-MAD-S 1.6, learned from r²SCAN without spin), with D3(BJ) added. DFT relaxed the lowest few, and its lowest is given, passing over any that were seen to have split or swapped atoms. A lower form may exist."}, "known_errors": ["This sort of step hasn't been checked against measurements. Where 17 of our saddles' energies from the gas were set against experiments, mostly for small molecules on silicon and metals, r²SCAN+rVV10 was off by 0.38 eV on average (70% of their mean size), and too low in 16. On the same structures the error was 0.30 eV (55%) in rev-vdW-DF2, 0.28 eV (51%) in RPBE.", "On our structures, mostly of non-metals, VASP's single points repeated 133 of r²SCAN+rVV10's barriers to 0.008 eV on average (1% of their mean size), and 159 reaction energies to 0.012 eV (1%). A finer k-mesh moved such values by under 0.01 eV on average (under 1%), and by 0.17 eV at most.", "Energies are electronic ones, extrapolated to no smearing, with no zero-point, thermal or entropy terms and no spin–orbit coupling. They hold for this slab and coverage, and the slab's size wasn't varied for this case."], "values": [{"quantity": "adsorption energy", "definition": "The energy with the molecule in the lowest place that was found, less that of the surface and the molecule apart, so it's negative where it binds. No path from the gas was calculated.", "eV": {"r²SCAN+rVV10": -2.76, "HSE06-D3(BJ)": -2.72, "rev-vdW-DF2": -2.31, "RPBE": -1.62}, "agreement": "The slab's 3 methods with dispersion agree on the sign, and span 0.45 eV, or 16% of r²SCAN+rVV10's value. RPBE, without dispersion, has the same sign as r²SCAN+rVV10."}], "states": {"about": "All of these are r²SCAN+rVV10's, unless a key names another method. An atom's number is its place in the cell, and a bonded neighbour is any atom within about 1.3 times the sum of the covalent radii, which at a saddle can be a mere contact. A slab's gap and edges are those of the whole thin slab at its k-points, surface states and underside included, so they aren't the material's own. Those points omit Γ, so they can overstate even the slab's gap, and serve only to compare states. Where a molecule has no bound empty level, its LUMO is a state of its box. The dipole is the whole cell's, and is positive where its positive end is on top.", "each": [{"state": "the surface", "formula": "In₄₀N₄₀H₁₆", "forms_relaxed_by_dft": 1, "gap_eV": {"r²SCAN+rVV10": 1.49, "HSE06-D3(BJ)": 2.12}, "band_edges_from_the_vacuum_eV": {"r²SCAN+rVV10": {"highest_filled": -5.56, "lowest_empty": -4.07}, "HSE06-D3(BJ)": {"highest_filled": -5.89, "lowest_empty": -3.77}}, "dipole_e_Å": 0.4}, {"state": "GaCH₃ in the gas", "formula": "GaCH₃", "bonded_neighbours_Å": {"Ga1": "C2 2.02", "C2": "H5 1.10, H3 1.10, H4 1.10, Ga1 2.02"}, "bader_charges_e": {"Ga1": 0.51, "C2": -0.47}, "homo_lumo_gap_eV": {"r²SCAN+rVV10": 3.1, "HSE06-D3(BJ)": 3.63}}, {"state": "GaCH₃ on the surface", "formula": "GaIn₄₀CH₁₉N₄₀", "forms_relaxed_by_dft": 7, "bonded_neighbours_Å": {"Ga97": "N8 1.97, C98 1.98, In14 2.67", "C98": "H101 1.09, H100 1.10, H99 1.10, Ga97 1.98"}, "bader_charges_e": {"Ga97": 0.81, "C98": -0.45}, "gap_eV": {"r²SCAN+rVV10": 1.18, "HSE06-D3(BJ)": 1.72}, "band_edges_from_the_vacuum_eV": {"r²SCAN+rVV10": {"highest_filled": -4.94, "lowest_empty": -3.77}, "HSE06-D3(BJ)": {"highest_filled": -5.21, "lowest_empty": -3.48}}, "dipole_e_Å": 0.6, "positions_Å": "N8 11.18 5.10 14.56; In14 11.19 8.59 14.69; Ga97 10.21 6.34 15.75; C98 8.84 5.31 16.76; H99 8.47 4.45 16.19; H100 9.33 4.90 17.65; H101 8.01 5.93 17.10"}]}, "run_times": ["relaxations with the learned potential PET-MAD and D3(BJ) (101 atoms): 120 s on 8 vCPUs (AMD EPYC).", "r²SCAN+rVV10 relaxation in our DFT code, with the learned potential PET-MAD choosing the steps, 8 runs (96 to 101 atoms): 79 to 239 s each on 16 vCPUs (AMD EPYC 9755, AMD EPYC 9R45, Intel Xeon 6975P-C).", "r²SCAN+rVV10 single point in our DFT code, with a search for lower electronic states, 8 runs (96 to 101 atoms): 104 to 345 s each on 16 vCPUs (AMD EPYC, Intel Xeon).", "rev-vdW-DF2 single point in our DFT code, with a search for lower electronic states, 2 runs (96 to 101 atoms): 99 to 115 s each on 16 vCPUs (AMD EPYC, Intel Xeon).", "RPBE single point in our DFT code, with a search for lower electronic states, 2 runs (96 to 101 atoms): 85 to 141 s each on 16 vCPUs (AMD EPYC, Intel Xeon).", "HSE06-D3(BJ) single point in our DFT code, with a search for lower electronic states, 2 runs (96 to 101 atoms): 636 to 1,408 s each on 16 vCPUs (AMD EPYC, Intel Xeon).", "ωB97M-V single point in our DFT code, with a search for lower electronic states (96 atoms): 2,466 s on 16 vCPUs (AMD EPYC).", "r²SCAN+rVV10 relaxation of a molecule in our DFT code, with the learned potential PET-MAD choosing the steps (5 atoms): 16 s on 8 vCPUs (AMD EPYC).", "r²SCAN+rVV10 single point of a molecule in our DFT code, with a search for lower electronic states (5 atoms): 24 s on 8 vCPUs (AMD EPYC).", "rev-vdW-DF2 single point of a molecule in our DFT code, with a search for lower electronic states (5 atoms): 12 s on 8 vCPUs (AMD EPYC).", "RPBE single point of a molecule in our DFT code, with a search for lower electronic states (5 atoms): 10 s on 8 vCPUs (AMD EPYC).", "HSE06-D3(BJ) single point of a molecule in our DFT code, with a search for lower electronic states (5 atoms): 21 s on 8 vCPUs (AMD EPYC).", "ωB97M-V single point of a molecule in our DFT code, with a search for lower electronic states (5 atoms): 65 s on 8 vCPUs (AMD EPYC)."]}